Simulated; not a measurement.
{"material": "amorphous B₆₅Al₃₅ oxide", "family": "silicate glasses and oxynitrides", "design": {"base": "Al", "second": "B", "second_percent": 65, "third": null, "third_percent": 0, "fourth": null, "fourth_percent": 0, "nitrogen": 0}, "nominal_atomic_percent": {"Al": 14.0, "B": 26.0, "O": 60.0}, "method": "One cell of this glass, which learned potentials quenched from the melt and DFT then relaxed. One cell's values scatter about the glass's. Springs kept the hot anions from pairing. So fast a quench leaves more disorder than a real glass has, and the composition may really crystallise or unmix. VASP then calculated the cells in r²SCAN+rVV10 at one k-point, without spin. A cell counts as relaxed if no force is over 0.15 eV/Å. A learned potential proposes how the ions follow a strain or a field, and directions in which it slides are pinned. That can leave one cell's modulus a fifth too high. The moduli are Voigt's averages, an upper bound. Neighbours are counted within 1.32 times the cation's usual distance to its three nearest anions, and their means are over the cations. The mean bond length averages each kind of bond's median. The formation energy is from the elements' crystals and molecules, whose runs had their own cutoff and k-meshes, with no correction. The electrons' responses are plain r²SCAN's. The spectrum is of independent electrons on a finer mesh, with the empty bands raised by HSE06's shift. Tauc's line is fitted where α is 30,000 to 200,000 per cm, and no gap is given where it ends well below the cells' lowest transitions. The index is at 633 nm, from ε∞ in a finite field, with that spectrum's dispersion.", "check_against_measurements": {"summary": "Against measurements on dense films and bulk glasses of oxides and oxynitrides, this method's mean error, and its root-mean-square error in a change, were: density 1% low and 5% (45 cases); Young's modulus 18% low and 21% (29 cases); index 1% high and 3% (34 cases); dielectric constant κ 3% low and 37% (76 cases); Tauc gap 13% low and 23% (31 cases, and 1 with no value). Over amorphous materials of all sorts, they were 1% high and 2% for 50 bond lengths, and 1% high and 13% for 53 coordination numbers. No formation energy or thermal conductivity was compared.", "properties": {"density": {"bar": "met", "least_change_taken_as_resolved": "12%"}, "Young's modulus": {"bar": "missed, with an error in a change of 21% (23% among films), against a bar of 11% and 64% for predicting no change", "least_change_taken_as_resolved": "26%"}, "refractive index": {"bar": "missed, with an error in a change of 4.1% among films, against a bar of 3.5% and 19% for predicting no change", "least_change_taken_as_resolved": "7%"}, "dielectric constant κ": {"bar": "missed, with an error in a change of 37% (45% among films), against a bar of 15% and 90% for predicting no change", "least_change_taken_as_resolved": "57%"}, "Tauc gap": {"bar": "missed, with an error in a change of 23%, against a bar of 9% and 39% for predicting no change", "least_change_taken_as_resolved": "26%"}, "mean bond length": {"bar": "missed, with an error in a change of 2.7% among films, against a bar of 2% and 22% for predicting no change", "least_change_taken_as_resolved": "4%"}, "mean coordination number": {"bar": "missed, with an error in a change of 13% (15% among films), against a bar of 10% and 69% for predicting no change", "least_change_taken_as_resolved": "17%"}}}, "atoms_in_the_cell": {"Al": 14, "B": 26, "O": 60}, "density_g_per_cm3": 2.122, "youngs_modulus_gpa": 36.089, "mean_coordination": 3.45, "mean_bond_length_angstrom": 1.55, "formation_energy_ev_per_atom": -2.72, "static_dielectric_constant": 4.301, "refractive_index": 1.501, "tauc_gap_ev": 7.232, "bulk_modulus_gpa": 16.335, "shear_modulus_gpa": 15.943, "electronic_dielectric_constant": 2.227, "hse06_gap_between_levels_at_gamma_ev": 6.244, "failures": [], "structure_from_the_learned_potential": {"cubic_cell_side_angstrom": 10.829, "positions_angstrom": {"Al": [[7.866, 4.04, 3.034], [7.691, 0.562, 0.306], [6.215, 2.988, 4.82], [5.534, 2.297, 1.663], [3.715, 0.765, 5.882], [4.954, 3.03, 6.832], [0.961, 0.378, 0.336], [10.743, 6.467, 9.343], [7.494, 8.435, 0.081], [3.405, 6.14, 2.333], [9.685, 9.782, 2.265], [10.658, 8.783, 10.752], [7.947, 4.118, 6.553], [1.566, 10.388, 3.98]], "B": [[3.624, 2.344, 8.664], [0.531, 5.945, 4.786], [4.536, 5.397, 4.841], [9.791, 0.736, 9.47], [3.02, 9.754, 7.531], [10.002, 0.92, 4.452], [7.439, 6.998, 6.852], [9.071, 4.204, 8.984], [8.725, 1.547, 2.728], [10.048, 7.436, 3.417], [1.085, 1.754, 5.653], [4.29, 8.041, 8.753], [4.857, 6.505, 10.627], [0.822, 6.642, 1.378], [7.463, 5.723, 1.217], [0.799, 10.415, 8.542], [3.111, 2.043, 0.304], [1.49, 4.165, 6.187], [2.062, 7.757, 4.128], [4.169, 4.774, 9.234], [7.431, 3.392, 10.761], [2.142, 5.513, 8.06], [5.573, 10.187, 1.588], [5.155, 7.219, 6.527], [8.675, 8.106, 8.528], [3.689, 9.153, 2.763]], "O": [[7.109, 4.431, 0.738], [0.417, 9.865, 1.362], [2.926, 1.942, 9.71], [4.371, 7.206, 7.658], [0.54, 4.72, 5.404], [4.751, 7.732, 9.998], [7.839, 3.872, 4.78], [10.789, 7.214, 2.261], [2.909, 5.281, 9.192], [8.642, 7.534, 7.295], [9.954, 8.073, 9.164], [1.407, 8.793, 4.614], [10.483, 0.279, 8.322], [6.672, 2.876, 6.708], [8.862, 2.788, 2.299], [4.424, 3.529, 8.572], [4.965, 4.273, 5.547], [3.754, 9.958, 6.409], [1.078, 6.3, 8.108], [10.727, 0.085, 3.62], [4.119, 2.778, 0.794], [9.268, 3.981, 7.667], [4.65, 6.644, 5.394], [8.145, 3.374, 9.638], [3.059, 10.267, 3.114], [8.489, 0.434, 9.627], [8.727, 1.205, 4.086], [1.595, 2.807, 6.308], [8.016, 5.668, 2.451], [0.609, 7.133, 0.062], [2.036, 0.878, 5.127], [10.185, 6.515, 4.449], [7.147, 6.821, 0.529], [9.703, 5.165, 9.704], [5.452, 0.599, 2.038], [4.845, 9.106, 2.04], [6.573, 9.945, 0.608], [8.633, 0.451, 1.865], [3.537, 9.173, 8.653], [7.593, 8.504, 9.194], [5.176, 5.376, 9.834], [3.796, 1.709, 7.469], [4.92, 1.796, 5.248], [4.501, 6.336, 1.057], [2.46, 4.813, 6.912], [6.25, 3.114, 3.037], [9.341, 8.567, 3.478], [1.825, 5.83, 1.68], [6.851, 2.155, 0.375], [3.119, 7.87, 3.135], [10.588, 1.575, 5.487], [1.017, 9.911, 9.833], [10.514, 1.319, 10.472], [4.095, 5.209, 3.596], [1.768, 6.472, 4.452], [9.054, 8.987, 0.715], [1.731, 10.28, 7.561], [2.247, 1.297, 1.007], [7.246, 5.68, 6.789], [6.379, 7.83, 6.554]]}}, "structure_relaxed_by_dft": {"cubic_cell_side_angstrom": 10.82, "positions_angstrom": {"Al": [[7.864, 4.053, 3.034], [7.678, 0.566, 0.304], [6.232, 2.97, 4.82], [5.523, 2.3, 1.669], [3.72, 0.754, 5.866], [4.964, 3.015, 6.823], [0.958, 0.38, 0.347], [10.746, 6.477, 9.329], [7.484, 8.441, 0.066], [3.417, 6.133, 2.319], [9.673, 9.782, 2.258], [10.652, 8.782, 10.736], [7.949, 4.121, 6.549], [1.554, 10.385, 3.963]], "B": [[3.626, 2.336, 8.655], [0.523, 5.939, 4.808], [4.515, 5.368, 4.828], [9.771, 0.758, 9.461], [3.005, 9.728, 7.519], [9.979, 0.917, 4.457], [7.42, 6.994, 6.845], [9.078, 4.204, 8.98], [8.717, 1.56, 2.719], [10.021, 7.421, 3.415], [1.077, 1.732, 5.669], [4.286, 8.023, 8.752], [4.91, 6.498, 10.627], [0.816, 6.631, 1.374], [7.446, 5.736, 1.216], [0.786, 10.418, 8.525], [3.105, 2.048, 0.311], [1.483, 4.151, 6.211], [2.06, 7.745, 4.13], [4.196, 4.768, 9.233], [7.427, 3.394, 10.763], [2.165, 5.514, 8.067], [5.563, 10.178, 1.582], [5.132, 7.199, 6.509], [8.673, 8.112, 8.501], [3.681, 9.134, 2.75]], "O": [[7.103, 4.434, 0.745], [0.42, 9.849, 1.366], [2.931, 1.93, 9.703], [4.37, 7.191, 7.654], [0.529, 4.718, 5.439], [4.783, 7.728, 9.989], [7.84, 3.898, 4.778], [10.742, 7.17, 2.248], [2.941, 5.294, 9.196], [8.633, 7.548, 7.263], [9.952, 8.078, 9.142], [1.403, 8.792, 4.597], [10.476, 0.317, 8.31], [6.685, 2.87, 6.703], [8.862, 2.805, 2.294], [4.43, 3.52, 8.566], [4.963, 4.253, 5.538], [3.753, 9.94, 6.405], [1.102, 6.306, 8.108], [10.705, 0.096, 3.607], [4.115, 2.793, 0.796], [9.271, 3.969, 7.661], [4.615, 6.615, 5.388], [8.157, 3.374, 9.647], [3.046, 10.25, 3.098], [8.467, 0.455, 9.61], [8.709, 1.228, 4.084], [1.581, 2.792, 6.323], [8.001, 5.687, 2.451], [0.606, 7.137, 0.058], [2.035, 0.871, 5.121], [10.168, 6.511, 4.457], [7.119, 6.829, 0.513], [9.708, 5.173, 9.696], [5.438, 0.602, 2.029], [4.838, 9.089, 2.023], [6.567, 9.941, 0.6], [8.621, 0.456, 1.86], [3.512, 9.146, 8.65], [7.591, 8.512, 9.171], [5.215, 5.364, 9.824], [3.798, 1.705, 7.453], [4.94, 1.774, 5.242], [4.533, 6.318, 1.061], [2.468, 4.789, 6.93], [6.259, 3.106, 3.038], [9.332, 8.569, 3.472], [1.837, 5.837, 1.671], [6.842, 2.159, 0.384], [3.117, 7.85, 3.128], [10.568, 1.541, 5.512], [1.001, 9.923, 9.824], [10.496, 1.319, 10.48], [4.068, 5.177, 3.582], [1.759, 6.465, 4.476], [9.045, 8.989, 0.702], [1.712, 10.253, 7.539], [2.238, 1.304, 1.015], [7.234, 5.67, 6.832], [6.36, 7.816, 6.519]]}}, "run_times": ["melt and quench on the learned potential PET-MAD-S 1.6 (with VASP's single points, to correct its pressure), 6 runs (100 atoms): 6,626 to 6,949 s each on 4 vCPUs (AMD EPYC).", "r²SCAN+rVV10 relaxation in VASP, 6 runs (100 atoms): 188 to 558 s each on 16 vCPUs (AMD EPYC, Intel Xeon).", "r²SCAN response to a field in VASP, 4 runs (100 atoms): 695 to 1,172 s each on 16 vCPUs (AMD EPYC, Intel Xeon).", "r²SCAN response to a field in VASP (again, by damped steps, as the Born charges had missed their sum rule) (100 atoms): 1,668 s on 16 vCPUs (AMD EPYC).", "r²SCAN+rVV10 force constants in VASP, 4 runs (100 atoms): 382 to 650 s each on 16 vCPUs (AMD EPYC, Intel Xeon).", "r²SCAN+rVV10 elastic constants in VASP, 6 runs (100 atoms): 567 to 838 s each on 16 vCPUs (AMD EPYC, Intel Xeon).", "HSE06 levels in VASP, 4 runs (100 atoms): 76 to 130 s each on 16 vCPUs (AMD EPYC, Intel Xeon).", "r²SCAN optical spectrum in VASP, 4 runs (100 atoms): 345 to 564 s each on 16 vCPUs (AMD EPYC, Intel Xeon)."]}